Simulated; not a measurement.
{"formula": "Y2Co17H3", "space_group": "R-3m", "property": "magnetic ground state among collinear orders", "method": {"name": "r²SCAN", "program": "dft", "known_error": "On metals of V to Ni other than oxides and halides in our tests, it told rightly whether a magnet has a net moment or is an antiferromagnet in 82 of 96, made strong magnets' net moments 14% too large on average, and gave moments to 13 of 22 that have no magnetic order. Its competing phases and elements may have used any of our builds. Put on one zero, their energies agreed within 0.13 meV per atom in nine of ten, but about one magnetic run in fifty ended in another state."}, "notes": ["The moments are spins alone, and a site's is that within a sphere whose radius is about 0.4 of its atom's shortest bond.", "A label such as Co1 counts that element's sites, in the structure's order.", "Moments that are too large can reverse the polarisation's sign, as they do in iron.", "In our tests r²SCAN made most magnetic metals' net moments too large, a few by over half. A weak moment can be several times too large, and even a large one may not be real.", "r²SCAN puts the magnetic metals Cr, Fe and Co too low in energy beside many of their compounds, so this crystal's energy above the hull may be too high."], "caution": "Some of these results are doubtful; see the notes after them.", "structure": {"cell": {"a": 8.334, "c": 12.073}, "sites": [["Y", "6c", 0, 0, 0.3461], ["Co", "6c", 0, 0, 0.0955], ["Co", "9d", 0.5, 0, 0.5], ["Co", "18f", 0.2818, 0, 0], ["Co", "18h", 0.1639, 0.8361, 0.1824], ["H", "9e", 0.5, 0, 0]], "relaxed_in": "r²SCAN", "starting_structure": "a calculated one from the Materials Project"}, "values": {"magnetic_order": "ferromagnetic", "kind_of_order_is_decided_in_this_method": true, "net_moment_μB_per_formula_unit": 27.51, "magnetisation_T": 1.32, "site_moments_μB": {"Y": -0.16, "Co1": 1.94, "Co2": 1.96, "Co3": 1.72, "Co4": 1.66}, "spin_polarisation_at_fermi_level_percent": -65, "list_of_orders": [{"order": "parallel spins", "energy_meV_per_magnetic_atom": 0}, {"order": "spins opposed in none of the Co1–Co1 pairs at 2.31 Å, all of the Co2–Co3 pairs at 2.36 Å, none of the Co2–Co4 pairs at 2.39 Å and none of the Co1–Co2 pairs at 2.55 Å", "energy_meV_per_magnetic_atom": 194}, {"order": "spins opposed in all of the Co1–Co1 pairs at 2.31 Å, half of the Co2–Co3 pairs at 2.36 Å, none of the Co2–Co4 pairs at 2.39 Å and none of the Co1–Co2 pairs at 2.55 Å", "energy_meV_per_magnetic_atom": 200}]}, "ground_state": {"method": "r²SCAN", "program": "dft", "energy_above_hull_meV_per_atom": 90}, "notes_on_the_results": {"notes": ["By their coarse meshes of k-points, the list's energies can be several meV off.", "The polarisation is averaged over about 0.1 eV, and is negative since it favours the minority spin.", "This is the lowest state found from 14 collinear starts. The list's distances and energies, per Co, are from rougher runs with fewer k-points, on the structure relaxed from parallel spins. With the two compared states relaxed and with the full k-points, the best other state lies 168 meV per Co higher. The list leaves out further states, from +230 up."]}}